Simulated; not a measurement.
{"formula": "NiIr2Zn8", "space_group": "Immm", "property": "plasma frequency and Fermi velocity", "method": {"name": "r²SCAN", "program": "The DFT code and BoltzTraP2 26.3.1", "known_error": "In our tests on 28 metals, its plasma frequencies missed the measured ones by 13% in the median and were mostly too high, most of all in the magnets Fe and FeSn, at 1.7 and 2.6 times the measured."}, "notes": ["BoltzTraP2 interpolated the bands from 221 irreducible k-points. The sums over the Fermi surface are at 300 K, without spin–orbit coupling. The plasma frequency is Drude's, unscreened. All electrons are taken to have one mean free path λ, which isn't calculated. Correlations that make electrons heavier are left out."], "structure": {"cell": {"a": 4.122, "b": 6.899, "c": 10.706}, "sites": [["Ni", "2a", 0, 0, 0], ["Ir", "4i", 0, 0, 0.2842], ["Zn", "4h", 0, 0.1817, 0.5], ["Zn", "4j", 0.5, 0, 0.1347], ["Zn", "8l", 0, 0.2973, 0.144]], "relaxed_in": "r²SCAN", "starting_structure": "a calculated one from the Alexandria database"}, "values": {"plasma_frequency_eV": 4.76, "rms_fermi_velocity_1e5_m_per_s": 6.4, "resistivity_times_mean_free_path_1e-16_ohm_m2": 14.8, "lowest_plasma_frequency_eV": 3.11, "highest_plasma_frequency_eV": 6.29, "resistivity_times_mean_free_path_along_best_axis_1e-16_ohm_m2": 8.72, "resistivity_times_mean_free_path_along_worst_axis_1e-16_ohm_m2": 32.4}, "ground_state": {"method": "r²SCAN", "program": "dft", "energy_above_hull_meV_per_atom": 66, "magnetic_order": "none"}, "notes_on_the_results": {"notes": ["The plasma frequency is 6.29 eV along a, 4.32 along b and 3.11 along c, with a root mean square of 4.76. On their own k-mesh, these sums have 0.29 states per eV and atom at the Fermi level.", "The resistivity times λ is 8.72 × 10⁻¹⁶ Ω m² along a, 17.7 along b and 32.4 along c, with a harmonic mean of 14.8."]}, "run_times": {"this_property": ["r²SCAN single point with band energies, 3 runs (11 atoms, 300 k-points): from 9 s (bands at 98 k-points) to 14 s (bands at 320 k-points) on 16 vCPUs (AMD EPYC), summing to 35 s.", "BoltzTraP2, band interpolation and Boltzmann transport, 2 runs (11 atoms, 5 bands): 11 s (221 irreducible k-points) and 13 s (98 irreducible k-points) on 4 vCPUs (AMD EPYC).", "Together these used 11 vCPU-minutes."]}}